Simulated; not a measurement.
{"formula": "C5H5AuClNO", "space_group": "P-1", "property": "refractive index and optical absorption", "method": {"name": "r²SCAN+rVV10 by independent particles, moved to HSE06's gap, without excitons, local fields, phonons or spin–orbit coupling", "program": "dft", "known_error": "In our tests on three crystals of molecules or rare-gas atoms the refractive index was 6 to 9% too high, partly because their relaxed cells are denser than the measured ones."}, "notes": ["Local fields, which are strong in a molecule or a molecular ion, would lower the index most along its bonds, and can halve the birefringence, though they hardly changed a carbonate's. If p, d or f levels of Au form a band edge, spin–orbit coupling mixes them, which can brighten a weak or forbidden transition, though not one that parity forbids, and can shrink the spread between polarisations.", "The onsets rest on HSE06's gap, which is too narrow in such crystals, and leave out excitons, which lower a real edge and so take back much of that error, or reverse it. In our two tests, that gap lay 0.3 and 0.4 eV above the measured edge of absorption.", "Coordinates of k are in the reciprocal axes of the conventional cell.", "The remaining notes are on the crystal's structure and ground state.", "In a crystal of molecules, the gap in r²SCAN+rVV10 was typically 35 to 45% narrower than by G₀W₀ in our tests."], "caution": "Some of these results are doubtful; see the notes after them.", "values": {"refractive_index_at_long_wavelengths": 1.9, "electronic_permittivity": 3.62, "refractive_index_at_589_nm": 1.99, "refractive_index_at_589_nm_by_polarisation": {"at 44° from c": 1.76, "at 35° from a": 2.0, "at 46° from c": 2.2}, "birefringence_at_long_wavelengths": 0.363, "birefringence_at_589_nm": 0.44, "abbe_number": 11, "onset_of_direct_absorption_at_1_per_μm_eV": 3.04, "onset_above_band_gap_eV": 0.14, "onset_of_direct_absorption_at_10_per_μm_eV": 3.1, "direct_absorption_at_589_nm_per_μm": 0, "efficiency_of_an_ideal_solar_cell_0.5_μm_thick_by_direct_absorption_percent": 4.2}, "structure": {"cell": {"a": 8.597, "b": 9.28, "c": 9.455, "alpha": 81.38, "beta": 67.77, "gamma": 82.08}, "sites": [["N", "2i", 0.0431, 0.2351, 0.1808], ["N", "2i", 0.2809, 0.9175, 0.2053], ["H", "2i", 0.0058, 0.5857, 0.1807], ["H", "2i", 0.091, 0.3077, 0.2199], ["H", "2i", 0.1232, 0.1861, 0.087], ["H", "2i", 0.2196, 0.4478, 0.9308], ["H", "2i", 0.24, 0.4467, 0.443], ["H", "2i", 0.2615, 0.9943, 0.2781], ["H", "2i", 0.3973, 0.9091, 0.1215], ["H", "2i", 0.4466, 0.8272, 0.493], ["H", "2i", 0.5036, 0.5971, 0.8253], ["H", "2i", 0.5136, 0.6101, 0.3105], ["Au", "2i", 0.05, 0.1705, 0.599], ["Au", "2i", 0.2003, 0.9621, 0.7994], ["C", "2i", 0.1115, 0.8019, 0.745], ["C", "2i", 0.1324, 0.609, 0.1065], ["C", "2i", 0.1699, 0.8249, 0.2278], ["C", "2i", 0.2133, 0.7219, 0.6195], ["C", "2i", 0.2165, 0.7179, 0.1215], ["C", "2i", 0.2423, 0.5386, 0.9776], ["C", "2i", 0.2678, 0.5456, 0.4725], ["C", "2i", 0.3683, 0.741, 0.5058], ["C", "2i", 0.3866, 0.6091, 0.9219], ["C", "2i", 0.4025, 0.6279, 0.4111], ["O", "2i", 0.1517, 0.5998, 0.5989], ["O", "2i", 0.3744, 0.7166, 0.0074], ["Cl", "2i", 0.2998, 0.1784, 0.3853], ["Cl", "2i", 0.3137, 0.1453, 0.8625]], "relaxed_in": "r²SCAN+rVV10", "starting_structure": "a measured one from the Crystallography Open Database"}, "ground_state": {"method": "r²SCAN+rVV10", "program": "dft", "energy_above_hull_meV_per_atom": 332, "magnetic_order": "none"}, "notes_on_the_results": {"notes": ["Every transition is moved up by 0.73 eV, which makes the least direct gap 2.92 eV, as in HSE06. That is also its band gap, to within 0.02 eV.", "The transition across r²SCAN+rVV10's least direct gap, at the zone-boundary point k = (0.5, 0, 0), is forbidden or nearly so: its Kane energy 2|p|²/m is under 0.01 eV. The first transition at that point whose mean Kane energy is 1 eV or more lies 0.58 eV higher.", "Some polarisation reaches 1 per μm at 3.03 eV, and at 4.01 eV all of them do, a spread of 0.98 eV. The first polarisation lies at 42° from b and the last at 34° from a, 83° apart.", "Up to 10 eV, the mean ε₂, smoothed by 0.1 eV, has 6 peaks, of which the lowest in energy and the most prominent are 0.91 at 3.2 eV, 2.9 at 4.5 eV, 3.3 at 6.9 eV and 3.4 at 8.2 eV.", "Sunlight (AM1.5G) offers 2.4 mA/cm² above the band gap of 2.90 eV, of which a film 500 nm thick on a mirror, with no reflection at its front, absorbs 1.8. With only the radiative loss of a perfect absorber with that gap, a film's efficiency would be 4.2%.", "Spin–orbit coupling, which is left out, narrows the least direct gap by 0.09 eV, and may move the onsets by as much."]}, "run_times": {"this_property": ["HSE06 single point with band energies (56 atoms, 18 k-points, bands at 7 k-points): 54 s on 32 vCPUs (Intel Xeon).", "r²SCAN+rVV10 single point with independent-particle optics (56 atoms, 36 k-points, 278 bands, k·p interpolation between the k-points): 2.2 min on 16 vCPUs (Intel Xeon).", "r²SCAN+rVV10 single point with independent-particle optics (56 atoms, 36 k-points, 1 k-point for the optics, 76 empty bands): 49 s on 16 vCPUs (Intel Xeon).", "Together these used 77 vCPU-minutes."]}}